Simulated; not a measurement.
{"formula": "BaTi5O11", "space_group": "P2_1/c", "property": "the electronic and static permittivities, Born charges and optical vibrations at Γ", "method": {"name": "the dielectric response, starting from the crystal as relaxed in r²SCAN", "program": "our DFT code", "run_in": "r²SCAN", "as_run": ["Our DFT code calculated the response to a field and the vibrations at Γ by perturbation theory in r²SCAN, for the relaxed crystal. The k-mesh may be coarse for the vibrations. It wasn't refined further, since a small error in their forces would change the static permittivity by under 4%."], "by_quantity": ["birefringence: r²SCAN, of the electrons alone, at long wavelengths; in size", "refractive index: r²SCAN, of the electrons alone, at long wavelengths"], "in_general": "Perturbation theory gives the electronic permittivity and, except in most magnets, the Born charges. Where it can't take the ground state's functional, another stands in. Harmonic vibrations give the ions' part. Against measurements, r²SCAN's electronic permittivity was typically 5% off (HSE06's 2%), at worst 31% high or 66% low, and the top frequency 3%. Across 120 crystals, r²SCAN's static permittivity was typically 4% off below 20, and 21% above. Our DFT code gives the electrons' response and force constants. A repeat uses VASP. Our own scripts take slopes where runs give only forces or Berry phases, impose symmetry and sum rules, find the modes, and apply Gonze and Lee's formulas."}, "notes": ["Our DFT code calculated the response to a field and the vibrations at Γ by perturbation theory in r²SCAN, for the relaxed crystal. The k-mesh may be coarse for the vibrations. It wasn't refined further, since a small error in their forces would change the static permittivity by under 4%."], "values": {"electronic_permittivity": 5.41, "static_permittivity": 49.3, "refractive_index": 2.327, "birefringence": 0.071, "lowest_optical_vibration_at_Γ_in_cm⁻¹": 56, "highest_vibration_at_Γ_without_the_longitudinal_shift_in_cm⁻¹": 840, "highest_vibration_at_Γ_with_the_longitudinal_shift_in_cm⁻¹": 866}, "structure": {"cell": {"a": 7.545, "b": 14.091, "c": 9.939, "beta": 130.28}, "sites": [["Ba", "4e", 0.0344, 0.0823, 0.2346], ["Ti", "4e", 0.0239, 0.661, 0.6559], ["Ti", "4e", 0.2395, 0.1758, 0.6894], ["Ti", "4e", 0.295, 0.6611, 0.0512], ["Ti", "4e", 0.4764, 0.5095, 0.7314], ["Ti", "4e", 0.4906, 0.1743, 0.07], ["O", "4e", 0.0195, 0.6037, 0.84], ["O", "4e", 0.0123, 0.7477, 0.0063], ["O", "4e", 0.2114, 0.5716, 0.6713], ["O", "4e", 0.2346, 0.2394, 0.8709], ["O", "4e", 0.2474, 0.0871, 0.0254], ["O", "4e", 0.2666, 0.7412, 0.8749], ["O", "4e", 0.2809, 0.0833, 0.5835], ["O", "4e", 0.2991, 0.5909, 0.2281], ["O", "4e", 0.4799, 0.2412, 0.2428], ["O", "4e", 0.4988, 0.0979, 0.9119], ["O", "4e", 0.5063, 0.5745, 0.1065]], "relaxed_in": "r²SCAN", "starting_structure": "a measured one from the Crystallography Open Database"}, "notes_on_the_results": {"notes": ["Electronic permittivity ε∞, with the ions held: 5.42 along b, and from 5.25 to 5.58 in the plane of a and c, with a mean of 5.41. Well below the gap and above the vibrations, the mean gives a refractive index of 2.327, and the birefringence is 0.071.", "Born charges in e, as means over directions, with their range over an element's sites: Ba +2.99, Ti +5.23 to +6.05, O −3.04 to −2.56.", "Static permittivity, with the ions free and the cell held: 47.2 along b, and from 41.2 to 59.6 in the plane of a and c, with a mean of 49.3. Of the 43.9 that the ions add to the mean, 4.33 comes from the vibration at 165 cm⁻¹ (kinetic energy 52% O and 45% Ti) and 3.82 from that at 169 cm⁻¹ (55% Ti and 44% O). The lowest vibration that adds 0.1 or more is at 78 cm⁻¹ (79% Ba and 15% Ti), and adds 0.14. The polar vibrations' mean frequency, weighted by what each adds and taken over inverse squares, is 166 cm⁻¹.", "Optical vibrations at Γ, without the longitudinal shift, run from 56 to 840 cm⁻¹, and number 201. The lowest one's kinetic energy is 53% Ba, 35% Ti and 13% O, and the highest one's 86% O and 14% Ti. With the field that a long polar wave brings, the highest frequency in any direction is 866 cm⁻¹."]}, "run_times": {"this_calculation": ["Our DFT code, r²SCAN DFPT Γ-point phonons, permittivity and Born charges with their ground state (68 atoms, 12 k-points, further k-points of its own for the field's response): 8.8 min on 16 vCPUs (AMD EPYC)."]}}